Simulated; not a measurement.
{"formula": "Zn2Sn2SbAs3", "space_group": "C2", "property": "dielectric response", "method": {"name": "r²SCAN perturbation theory for the field, and r²SCAN+rVV10 finite displacements for the vibrations, at 0 K", "program": "dft", "known_error": "In our tests against measurements, in r²SCAN, electronic permittivities were typically 5% off (81 crystals)."}, "notes": ["The remaining notes are on the crystal's structure and ground state.", "The ground state's two gaps alone don't show whether spin–orbit coupling has inverted the bands.", "With spin–orbit coupling a gap in r²SCAN+rVV10 is usually too narrow, unless the bands are inverted, so it needn't be nearer the real one than the gap without."], "caution": "Some of these results are doubtful; see the notes after them.", "values": {"static_permittivity": null, "electronic_permittivity": null, "ionic_permittivity": null, "refractive_index": null, "principal_refractive_indices": null, "birefringence": null, "reflectance_below_the_gap": null, "electronic_polarisability_Å3_per_formula_unit": null, "static_permittivity_tensor": null, "electronic_permittivity_tensor": null, "born_charges_e": null, "infrared_active_frequencies_cm-1": null, "permittivity_that_each_adds": null, "other_optical_frequencies_cm-1": null, "highest_polar_longitudinal_frequency_cm-1": null}, "structure": {"cell": {"a": 13.328, "b": 5.943, "c": 5.956, "beta": 116.46}, "sites": [["Zn", "4c", 0.1314, 0, 0.8672], ["Sn", "4c", 0.1276, 0.4761, 0.3874], ["Sb", "2a", 0, 0.7682, 0], ["As", "2b", 0, 0.2106, 0.5], ["As", "4c", 0.2498, 0.7372, 0.7707]], "relaxed_in": "r²SCAN+rVV10", "starting_structure": "a calculated one from the Open Quantum Materials Database"}, "ground_state": {"method": "r²SCAN+rVV10", "program": "dft", "energy_above_hull_meV_per_atom": 14, "magnetic_order": "none"}, "notes_on_the_results": {"notes": ["The numbers that follow are only as calculated, and are too unsure to count as results. In r²SCAN+rVV10 the least direct gap is only 0.17 eV, which is too small for us to rely on the response to a field.", "Electronic permittivity ε∞, with the ions held: 15.19 along b, and from 14.25 to 16.76 in the plane of a and c, with a mean of 15.40. Well below the gap and above the vibrations, the mean gives a refractive index of 3.924, and the birefringence is 0.318. The least direct gap is only 0.17 eV in r²SCAN, whose gaps are usually too narrow, so the electronic permittivity and the figures that follow from it may be too large. In our tests r²SCAN's ε∞ was 7% above measurement in GaAs, but 29% in Cu₂O, whose band edge has d states.", "Born charges in e, as means over directions: Zn +1.84, Sn +2.22, Sb −1.59 (principal values −2.10, −1.35 and −1.31), As1 −2.25 (principal values −2.68, −2.15 and −1.92), As2 −2.14 (principal values −2.48, −2.14 and −1.80).", "Static permittivity, with the ions free and the cell held: 17.2 along b, and from 16.2 to 18.7 in the plane of a and c, with a mean of 17.4. Of the 1.96 that the ions add to the mean permittivity, 0.38 comes from the vibration at 227 cm⁻¹ (kinetic energy 62% As and 35% Sn), 0.35 from that at 222 cm⁻¹ (58% As and 35% Zn) and 0.31 from that at 223 cm⁻¹ (59% As, 25% Sn and 15% Zn). The lowest vibration that adds 0.1 or more is at 212 cm⁻¹ (61% As, 20% Zn and 12% Sn), and adds 0.11. The polar vibrations' mean frequency, weighted by what each adds and taken over inverse squares, is 221 cm⁻¹. That leaves out those under 164 cm⁻¹, which together add only 0.08.", "Optical vibrations at Γ, without the longitudinal shift, run from 58 to 237 cm⁻¹, and number 21. The lowest optical vibration's kinetic energy is 33% Sn, 25% Zn, 24% As and 18% Sb, and the highest one's 57% As and 41% Zn. With the field that a long polar wave brings, the highest frequency in any direction is 247 cm⁻¹.", "Spin–orbit coupling more than halves the gap in r²SCAN+rVV10, so these values, which leave it out, may be far off.", "The remaining notes are on the crystal's structure and ground state.", "In r²SCAN+rVV10, a gap as narrow as this crystal's is often half the real one, or less."]}, "run_times": {"this_property": ["r²SCAN+rVV10 finite-difference Γ-point phonons with their ground state (8 atoms, 200 k-points): 2.9 min on 16 vCPUs (AMD EPYC).", "r²SCAN DFPT permittivity and Born charges with their ground state (8 atoms, 200 k-points, 11×11×11 k-mesh for the density and further k-points of its own for the field's response): 4.4 min on 16 vCPUs (AMD EPYC).", "Together these used 1.9 vCPU-hours."]}}